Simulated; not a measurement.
{"formula": "K2MnRh2S6", "space_group": "C2/m", "property": "band gap", "method": {"name": "HSE06, without phonons or spin–orbit coupling", "program": "dft", "known_error": "In our tests on 44 magnetic insulators of 3d metals, HSE06 missed the measured gap, mostly an edge of absorption, by 0.7 eV on average, and was usually too wide."}, "notes": ["Whether the gap is direct is judged in the zone of the magnetic cell, which is twice as large as the crystal's primitive cell and folds its bands.", "The remaining notes are on the crystal's structure and ground state.", "r²SCAN can choose the wrong magnetic order, or give one to a crystal that really has none."], "values": {"band_gap_eV": 1.57, "gap_type": "indirect", "least_direct_gap_eV": 1.64}, "structure": {"cell": {"a": 6.143, "b": 10.659, "c": 7.497, "beta": 106.16}, "sites": [["K", "4g", 0, 0.1679, 0], ["Mn", "2c", 0, 0, 0.5], ["Rh", "4h", 0, 0.3326, 0.5], ["S", "4i", 0.2748, 0, 0.33], ["S", "8j", 0.2237, 0.1647, 0.6695]], "relaxed_in": "r²SCAN", "starting_structure": "a calculated one from the Alexandria database"}, "ground_state": {"method": "r²SCAN", "program": "dft", "energy_above_hull_meV_per_atom": 0, "band_gap_eV": 1.06, "magnetic_order": "antiferromagnetic"}, "run_times": {"this_property": ["HSE06 single point with band energies (22 atoms, 18 k-points, bands at 9 k-points, spin-polarised): 48 s on 16 vCPUs (AMD EPYC)."]}}